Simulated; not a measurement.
{"formula": "C14H14N6O", "space_group": "Cc", "property": "band gap", "method": {"name": "HSE06, without phonons or spin–orbit coupling, but for the values that name the coupling", "program": "dft", "known_error": "In our tests on crystals of molecules or rare-gas atoms, HSE06's gap was 2 to 4.6 eV narrower than our G₀W₀'s and 3.8 narrower than one measured band gap, though 0.3 above one edge of absorption."}, "notes": ["Coordinates of k are in the reciprocal axes of the conventional cell."], "structure": {"cell": {"a": 13.181, "b": 12.17, "c": 8.372, "beta": 98.69}, "sites": [["C", "4a", 0, 0.0104, 0], ["C", "4a", 0.0383, 0.3301, 0.2901], ["C", "4a", 0.0652, 0.0362, 0.4391], ["C", "4a", 0.0609, 0.4431, 0.2867], ["C", "4a", 0.1244, 0.2797, 0.8722], ["C", "4a", 0.1275, 0.2618, 0.711], ["C", "4a", 0.1512, 0.4495, 0.224], ["C", "4a", 0.2325, 0.2603, 0.6973], ["C", "4a", 0.2619, 0.6932, 0.6148], ["C", "4a", 0.2688, 0.1003, 0.1401], ["C", "4a", 0.3058, 0.0307, 0.2649], ["C", "4a", 0.3528, 0.3862, 0.1342], ["C", "4a", 0.3556, 0.1, 0.3867], ["C", "4a", 0.4139, 0.4426, 0.5673], ["H", "4a", 0.0181, 0.5109, 0.325], ["H", "4a", 0.061, 0.2853, 0.9393], ["H", "4a", 0.0634, 0.2516, 0.6162], ["H", "4a", 0.1208, 0.0779, 0.3807], ["H", "4a", 0.1975, 0.4818, 0.6976], ["H", "4a", 0.2232, 0.0856, 0.0243], ["H", "4a", 0.2677, 0.2486, 0.59], ["H", "4a", 0.2982, 0.0575, 0.7668], ["H", "4a", 0.3755, 0.4028, 0.2626], ["H", "4a", 0.3875, 0.3669, 0.504], ["H", "4a", 0.3957, 0.0784, 0.5048], ["H", "4a", 0.4156, 0.3435, 0.0886], ["H", "4a", 0.4364, 0.423, 0.6954], ["H", "4a", 0.4734, 0.2103, 0.8302], ["O", "4a", 0.3276, 0.484, 0.0472], ["N", "4a", 0.1094, 0.2698, 0.2343], ["N", "4a", 0.1782, 0.3445, 0.1952], ["N", "4a", 0.2236, 0.2883, 0.9447], ["N", "4a", 0.2912, 0.2761, 0.8394], ["N", "4a", 0.2985, 0.2029, 0.1891], ["N", "4a", 0.3504, 0.2048, 0.3413]], "relaxed_in": "r²SCAN+rVV10", "starting_structure": "a measured one from the Crystallography Open Database"}, "values": {"band_gap_eV": 5.77, "gap_type": "indirect", "valence_top_at": "Γ", "conduction_bottom_at": "zone-boundary point k = (1, 0, 0)", "least_direct_gap_eV": 5.84, "least_direct_gap_at": "zone-boundary point k = (0.5, 0.5, 0)", "band_gap_with_spin_orbit_eV": 5.77}, "ground_state": {"method": "r²SCAN+rVV10", "program": "dft", "energy_above_hull_meV_per_atom": 360, "band_gap_eV": 4.86, "magnetic_order": "none"}, "notes_on_the_results": {"notes": ["Spin–orbit coupling doesn't change the gap in r²SCAN on this structure, and so is taken not to change HSE06's.", "The remaining notes are on the crystal's structure and ground state.", "Its volume ends 5% smaller than in the measured structure from which it began. The calculation leaves out thermal and zero-point expansion."]}, "run_times": {"this_property": ["HSE06 single point with band energies (70 atoms, 12 k-points, bands at 3 k-points): 49 s on 32 vCPUs (Intel Xeon).", "r²SCAN single point, 2 runs (70 atoms): 14 s (18 k-points) and 15 s (60 k-points) on 16 vCPUs.", "r²SCAN single point with band energies, 2 runs (70 atoms, 18 k-points): 12 s (bands at 17 k-points) and 51 s (bands at 45 k-points) on 16 vCPUs.", "r²SCAN+SOC single point with band energies (70 atoms, 18 k-points, with a search for the band edges over many further k-points): 93 s on 16 vCPUs (AMD EPYC).", "Together these used 75 vCPU-minutes.", "Of these, the runs added for a study of the band edges with spin–orbit coupling (methods run: r²SCAN, r²SCAN+SOC) used 49 vCPU-minutes.", "A calculation may also rest on runs that weren't added for it."]}}